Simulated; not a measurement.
{"formula": "Sn3TeSeS", "space_group": "P2_1/m", "property": "Bader charges", "method": {"name": "r²SCAN+rVV10, with Bader's analysis of the density", "program": "our DFT code", "known_error": "In our tests on over 100 crystals, our DFT code's and VASP's mean charges of an element differed by 0.01 e in the median, and by about 0.3 e at most, in perchlorates, where our DFT code's match a calculation with all the electrons."}, "notes": ["Sites are numbered by element in the order of the structure's list, and are given only where an element's atoms differ by 0.05 e or more.", "A Bader charge is not an oxidation state: in a salt it's usually smaller, and in an alloy it also counts how the atoms share the space.", "Our own script averages the atoms' charges, and gives any maximum of the density on a bond between two like atoms of a non-metal or metalloid to those atoms.", "The values leave out spin–orbit coupling."], "caution": "The crystal's structure or ground state is in some doubt; see the notes after the results.", "structure": {"cell": {"a": 8.571, "b": 4.185, "c": 9.903, "beta": 106.61}, "sites": [["Sn", "2e", 0.0357, 0.25, 0.2821], ["Sn", "2e", 0.2833, 0.25, 0.9641], ["Sn", "2e", 0.5888, 0.25, 0.4051], ["Te", "2e", 0.7488, 0.25, 0.7776], ["Se", "2e", 0.1882, 0.25, 0.5662], ["S", "2e", 0.5789, 0.25, 0.137]], "relaxed_in": "r²SCAN+rVV10", "starting_structure": "a calculated one from the Alexandria database"}, "values": {"mean_charges_e": {"Sn": 0.86, "Te": -0.72, "Se": -0.84, "S": -1.0}, "charges_of_unlike_sites_e": {"Sn1": 0.73, "Sn2": 0.96, "Sn3": 0.88}, "mean_basin_volumes_Å3": {"Sn": 25.4, "Te": 38.7, "Se": 30.2, "S": 25.1}}, "ground_state": {"method": "r²SCAN+rVV10", "program": "our DFT code", "energy_above_hull_meV_per_atom": 41, "magnetic_order": "none"}, "notes_on_the_results": {"notes": ["The remaining notes are on the crystal's structure and ground state.", "In r²SCAN+rVV10, a gap as narrow as this crystal's is often half the real one, or less."]}, "run_times": {"this_property": ["Our DFT code, r²SCAN+rVV10 single point with Bader charges (12 atoms, 120 k-points): 15 s on 16 vCPUs (AMD EPYC)."]}}